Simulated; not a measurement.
{"formula": "V2WI12", "space_group": "C2/m", "property": "magnetic ordering temperature, exchange couplings and magnons", "method": {"name": "r²SCAN linear response, with a classical Monte Carlo", "program": "The DFT code and UppASD 6.0.2"}, "notes": ["The spins are turned slightly, with all the electrons free to relax, and the energy is mapped on E = −Σ J e·e over pairs of unit vectors, so a positive J favours parallel spins.", "The response leaves out the U with which the crystal was relaxed.", "The Curie–Weiss temperature is much rougher than an ordering temperature, and can have the wrong sign where couplings compete.", "A coupling's neighbours are the number of such pairs that an atom of its first site has, on average.", "The values leave out spin–orbit coupling.", "The remaining notes are on the crystal's structure and ground state.", "The magnetic orders were compared without spin–orbit coupling, which is strong on W, and can change which is lowest.", "r²SCAN+U+rVV10 can choose the wrong magnetic order, or give one to a crystal that really has none.", "With a U, an order of the d orbitals can distort a crystal far more than it really does."], "caution": "Some of these results are doubtful; see the notes after them.", "structure": {"cell": {"a": 6.931, "b": 11.849, "c": 12.952, "beta": 90.45}, "sites": [["V", "4g", 0, 0.3296, 0], ["W", "2c", 0, 0, 0.5], ["I", "4i", 0.3239, 0, 0.3802], ["I", "4i", 0.3463, 0, 0.8769], ["I", "8j", 0.1646, 0.1647, 0.6202], ["I", "8j", 0.1718, 0.1742, 0.1237]], "relaxed_in": "r²SCAN+U+rVV10 (U = 1 eV on V and 3 eV on W)", "starting_structure": "a calculated one, made by putting other elements into a structure from the Materials Project or the Crystallography Open Database and relaxing it with the learned potential PET-OMat"}, "values": {"curie_temperature_K": 31, "mean_field_temperature_K": 94, "curie_weiss_temperature_K": 94, "model_keeps_the_order": true, "magnon_bandwidth_meV": 55, "spin_wave_stiffness_meV_Å2": 15, "exchange_stiffness_pJ_per_m": 0.04, "mean_spins_with_what_they_induce_μB": {"V": 2.0}, "chief_couplings": [{"pair": "V–V", "distance_Å": 3.95, "neighbours": 2, "J_meV": 10.8}, {"pair": "V–V", "distance_Å": 4.04, "neighbours": 1, "J_meV": -2.6}, {"pair": "V–V", "distance_Å": 6.86, "neighbours": 4, "J_meV": 1.5}, {"pair": "V–V", "distance_Å": 6.93, "neighbours": 2, "J_meV": -0.47}]}, "ground_state": {"method": "r²SCAN+U+rVV10", "program": "dft", "energy_above_hull_meV_per_atom": 80, "magnetic_order": "ferromagnetic"}, "notes_on_the_results": {"notes": ["In this calculation it is an insulator, with a gap of 0.20 eV. That is judged on a k-mesh, between whose points so narrow a gap may close.", "All of one atom's couplings add up to: V +24.2 meV. The model fades them out between 7 and 14 Å, and each sum is of the faded ones, though the chief couplings are given whole.", "In the model this order is stable against every small turn, so no spiral, canting or other order lies lower.", "In one direction its order has next to no stiffness, since its layers or chains are hardly coupled or since couplings cancel, and a lone layer or chain of such spins never quite orders. So the Monte Carlo's figure is only an estimate: the temperature at which the order spreads across the finite sample that was simulated, or across one of its layers. Whether and where the real crystal orders would depend on its anisotropy and on quantum fluctuations, which are left out.", "The magnons are from linear spin-wave theory without anisotropy. Their stiffness is the geometric mean of three principal values that run from 0.35 to 160 meV Å².", "The response is on a k-mesh of 75 points, with a smearing of 0.05 eV. The DFT code warned that this smearing is too wide for a gap on that mesh, so the couplings may be far from those at 0 K.", "The remaining notes are on the crystal's structure and ground state.", "The crystal's relaxation began in space group P-31m with 15 atoms in the primitive cell, and didn't keep that symmetry.", "The crystal comes out as a metal with its U, which suits insulators: a U favours moments, and an order of charges or orbitals that would open a gap can be missed."]}, "run_times": {"this_property": ["r²SCAN single point (15 atoms, 32 k-points, spin-polarised, light settings): 34 s on 4 vCPUs (AMD EPYC).", "r²SCAN single point with exchange couplings (15 atoms, 75 k-points, spin-polarised): 6.6 min on 16 vCPUs (Intel Xeon).", "UppASD, classical Heisenberg Monte Carlo temperature scan with the model's ground state and spin waves (2 spins and 38 couplings per cell, supercells of some thousands of spins): 2.0 min on 2 vCPUs (AMD EPYC).", "Together these used 1.9 vCPU-hours."]}}